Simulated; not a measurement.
{"formula": "Rb2YScTe4", "space_group": "P2/m", "property": "point defect", "of": {"defect": "Y vacancy"}, "method": {"name": "r²SCAN+rVV10 supercell at one k-point, searched from several starting structures in PBEsol, corrected for its size, and set against HSE06's band edges", "program": "VASP 6.6.1, with our DFT code for the band edges and the permittivity, and pydefect 0.10.1 for the correction", "known_error": "This sort of defect wasn't checked systematically, but donors' levels deeper than 0.1 eV were 0.4 eV from measured ones on average, and anion vacancies' 0.6 eV, and localised holes were up to 0.8 eV too deep; formation energies were 0.5 eV off for Schottky and Frenkel pairs, nearly all in halides, and a like calculation of neutral oxygen vacancies was 0.8 eV off."}, "notes": ["Charges from +1 to −3 were calculated, in a supercell of 48 atoms whose images lie 9.8 Å apart. There, at one mean-value k-point, away from Γ, VASP relaxed 31 defect structures with PBEsol, and then, with r²SCAN+rVV10, the best at each charge that the defect held. A relaxation stops, often at its first step in the second functional, once it is predicted to gain under 4 meV more in the first or 8 meV in the second, and that gain is counted. One that runs out of steps may have up to 50 meV left. The size correction (after Kumagai and Oba) uses a static permittivity of 7.7 to 15.2 by axis.", "At a charge of −1 or above, the vacancy's holes can bond the anions around it in many ways. So further starting structures brought those anions together, or moved one towards the empty site. The most promising new structures, if any, were also relaxed in r²SCAN+rVV10, and count where it finds them clearly lower. A still lower one isn't ruled out.", "The remaining notes are on the crystal's structure and ground state.", "The gap in r²SCAN+rVV10 is typically 20 to 30% too narrow, by our tests.", "With spin–orbit coupling a gap in r²SCAN+rVV10 is usually too narrow, so it needn't be nearer the real one than the gap without."], "caution": "Some of these results are doubtful; see the notes after them.", "structure": {"cell": {"a": 7.622, "b": 4.396, "c": 8.789, "beta": 106.77}, "sites": [["Rb", "1a", 0, 0, 0], ["Rb", "1e", 0.5, 0.5, 0], ["Y", "1f", 0, 0.5, 0.5], ["Sc", "1g", 0.5, 0, 0.5], ["Te", "2m", 0.2433, 0, 0.6993], ["Te", "2n", 0.2786, 0.5, 0.306]], "relaxed_in": "r²SCAN+rVV10", "starting_structure": "a calculated one from the Alexandria database"}, "values": {"host_band_gap_eV": 1.76, "stable_charges": [1, -2, -3], "further_charges_may_be_stable": true, "transition_levels": [{"charges": "+1/-2", "above_valence_band_eV": 0.67, "below_conduction_band_eV": 1.1}, {"charges": "-2/-3", "above_valence_band_eV": 1.02, "below_conduction_band_eV": 0.74, "kind": "hole localised at the defect"}], "formation_energy_with_fermi_level_at_valence_band_top_eV": {"+1": 1.64, "-1": 3.12, "-2": 3.64, "-3": 4.66}, "formation_energy_with_fermi_level_in_mid_gap_eV": 1.87, "growth_for_these_energies": {"favours_the_defect": "most", "chemical_potentials_from_elements_at_0_K_eV": {"Y": -4.43}, "in_equilibrium_with": ["the phases into which the crystal would decompose, in its place", "solid RbYTe₂ (structure by analogy)", "solid Rb₂Te₃ from the Materials Project", "solid Rb₂Te₅ from the Materials Project"]}, "opposite_growth": {"chemical_potentials_from_elements_at_0_K_eV": {"Y": -0.83}, "in_equilibrium_with": ["the phases into which the crystal would decompose, in its place", "solid RbScTe₂ (structure by analogy)", "solid RbYTe₂ (structure by analogy)", "solid Rb₂Te from the Materials Project", "solid Sc₂Te from the Materials Project"], "adds_to_formation_energy_eV": 3.6}, "unpaired_electrons": {"+1": 0, "-2": 1, "-3": 0}, "capture_of_a_carrier": {"charge_before": -2, "captures": "electron", "zero_phonon_line_eV": 0.74, "relaxation_energy_eV": 0.33, "mean_phonon_energy_meV": 17, "huang_rhys_factor": 19.8, "classical_barrier_to_nonradiative_capture_eV": 0.13, "emission_peak_if_radiative_eV": 0.41, "emission_width_at_300_K_eV": 0.31}}, "ground_state": {"method": "r²SCAN+rVV10", "program": "our DFT code", "energy_above_hull_meV_per_atom": 8, "magnetic_order": "none"}, "notes_on_the_results": {"notes": ["Aligned by the mean electrostatic potential, HSE06's valence-band top lies 0.20 eV below r²SCAN+rVV10's, and its conduction-band bottom 0.25 eV above r²SCAN+rVV10's, whose gap is 1.31 eV with the supercell's settings. These values leave out spin–orbit coupling, which narrows the ground state's gap by 0.29 eV. Unless it is said below, a deep level stays put while those edges move, so its depth changes by that edge's shift.", "The level (+1/−2) is where those two charges cross, but the charge 0 may be stable between them, since its hole might trap itself in so polar a crystal, and no distortion that would trap it was calculated. The charge of +1 may not be stable at all, since the state at a charge of 0 may lie lower. At the level (−2/−3) the hole is localised on a pair of Te that were 4.17 Å apart. Its energy is taken from the orbital that it empties, in the distorted cell with that orbital filled, since r²SCAN would spread it out, and moves with the valence-band top from r²SCAN to HSE06.", "At a charge of −3, its 6 nearest Te (at first 3.08 Å away) move about 0.05 Å outwards. At a charge of +1, one Te atom nearby moves 2.5 Å, into the empty site, and then has 4 Te at 2.98 to 3.11 Å. At a charge of −2 the defect has the localised hole. It is shared by two Te, which close from 4.17 to 3.80 Å and hold 37% and 29% of its orbital.", "At a charge of −1 it or the atoms near it can rearrange, but the best such structure that was found misses being stable by 0.15 eV where it comes nearest: its 6 nearest Te (at first 3.08 Å away) move by up to 0.1 Å outwards and 0.6 Å inwards, and two Te have formed a bond of 2.79 Å.", "These energies put the crystal 8 meV per atom above its competing phases of other formulas, which is within the functional's error, so it is taken as level with them, which narrows the chemical potentials' range or fixes them.", "At a charge of −2 the defect can capture an electron from the conduction-band bottom, which frees 0.74 eV. The atoms then move, by 4.6 amu^½ Å in mass-weighted distance, and give 0.33 eV to phonons, so the emission peaks at 0.41 eV. Of that relaxation, 0.09 eV is the correction for the cell's size, mostly for the ions' polarisation beyond it. The motion and its forces are only those within the cell. By the forces that set off that motion, the phonons' mean energy is 17 meV, and so the Huang–Rhys factor is 20. That makes the band 0.17 eV wide at half its height in the cold, and 0.31 eV at 300 K. The two states' parabolas cross 0.13 eV up, which is the classical barrier to capture without light. Any error in HSE06's gap passes into these energies. Stiff modes rule the phonons' mean energy, so the Huang–Rhys factor is a lower bound. In our tests in GaN, this method's emission peaks were 0.15 to 0.9 eV too low.", "These further numbers aren't settled. A state at a charge of 0 isn't counted, since this method can't put a further, loosely held hole on the same footing as the trapped first one. If it is counted, then by r²SCAN+rVV10's own states, at +1, 0, −1, −2 and −3, without the trapped one, the metastable (0/−1) lies 0.19 eV above the valence-band top, and (+1/−1) lies 0.74 eV above the valence-band top. A carrier in a wide orbital is counted from its band edge there, and moves with it from r²SCAN to HSE06. The energy of so spread a hole depends on the cell. At its one k-point, the perfect crystal's highest filled level lies 0.15 eV below the valence-band top.", "With the Fermi level at the conduction-band bottom, Rb on Y's site and a distant vacancy of Rb together cost 0.6 eV less, so there this vacancy may turn into such a pair.", "With the Fermi level less than 0.21 eV below the conduction-band bottom its energy is below zero, so it would form until it had pushed the Fermi level back.", "The size correction reaches 1.7 eV, so the energy at a charge of −3 is less sure. No charge more positive than +1 was calculated, though one was stable low in the gap for most such vacancies that we took further, so a level may be missing. At a charge of +1 it has in effect become Te on Y's site beside a vacancy of Te. No barrier to that change was calculated, so a plain vacancy may persist, with other levels. Only the nearest neighbours are listed, so longer bonds may be left out."]}, "run_times": {"this_property": ["Our DFT code, r²SCAN single point, 2 runs (8 atoms): 12 s (36 k-points) and 16 s (140 k-points) on 4 vCPUs (Intel Xeon).", "Our DFT code, r²SCAN single point with band energies (8 atoms, 36 k-points, bands at 96 k-points): 5 s on 16 vCPUs (AMD EPYC).", "Our DFT code, r²SCAN single point with band energies, 2 runs (8 atoms): 12 s (36 k-points, bands at 21 k-points) and 15 s (72 k-points, bands at 4 k-points) on 4 vCPUs (Intel Xeon).", "Our DFT code, HSE06 single point with band energies (8 atoms, 48 k-points, bands at 2 k-points): 2.4 min on 16 vCPUs (Intel Xeon).", "Our DFT code, r²SCAN DFPT Γ-point phonons, permittivity and Born charges with their ground state (8 atoms, 80 k-points, further k-points of its own for the field's response): 43 s on 16 vCPUs (AMD EPYC).", "pydefect, finite-size charge corrections, 37 runs: 2 to 10 s each on 4 vCPUs (AMD EPYC), summing to 2.5 min.", "Its runs, timed or not, include those on the perfect crystal, and any on an element, but not those behind its hull of competing phases."]}}